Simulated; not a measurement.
{"formula": "SrSn4Se5", "space_group": "Immm", "property": "effective masses", "method": {"name": "r²SCAN+rVV10 without spin–orbit coupling or phonons, as the bare bands' conductivity masses, averaged over each edge's carriers at 300 K", "program": "The DFT code and BoltzTraP2 26.3.1", "known_error": "In our tests against HSE06 with spin–orbit coupling, r²SCAN's mean masses were 8% off for the electrons of 12 semiconductors and 13% off for the holes of nine, which were mostly too light."}, "notes": ["A carrier's mass is the harmonic mean over directions.", "The distance to the next band is the least at one k-point, among the states within 0.1 eV of the edge.", "Spin–orbit coupling on its heavy atoms can change the masses markedly.", "Coordinates of k are in the reciprocal axes of the conventional cell."], "caution": "The crystal's structure or ground state is in some doubt; see the notes after the results.", "values": {"electron_mass_mₑ": 0.18, "electron_masses_by_direction_mₑ": {"along b": 0.082, "along a": 0.44, "along c": 0.44}, "electron_density_of_states_mass_mₑ": 0.41, "effective_density_of_conduction_states_at_300_K_per_cm3": 6.6e+18, "conduction_bottom_at": "zone-boundary point k = (0.5, 0.5, 0)", "distance_to_the_next_conduction_band_eV": 0.12, "hole_mass_mₑ": 0.12, "hole_masses_by_direction_mₑ": {"along b": 0.064, "along a": 0.17, "along c": 0.25}, "hole_density_of_states_mass_mₑ": 0.21, "effective_density_of_valence_states_at_300_K_per_cm3": 2.4e+18, "valence_top_at": "near k = (0, 0.47, 0)", "distance_to_the_next_valence_band_eV": 0.69}, "structure": {"cell": {"a": 4.279, "b": 6.045, "c": 21.45}, "sites": [["Sr", "2a", 0, 0, 0], ["Sn", "4i", 0, 0, 0.202], ["Sn", "4i", 0, 0, 0.3991], ["Se", "2d", 0.5, 0, 0.5], ["Se", "4j", 0.5, 0, 0.1039], ["Se", "4j", 0.5, 0, 0.3014]], "relaxed_in": "r²SCAN+rVV10", "starting_structure": "a calculated one from the Alexandria database"}, "ground_state": {"method": "r²SCAN+rVV10", "program": "dft", "energy_above_hull_meV_per_atom": 53, "magnetic_order": "none"}, "notes_on_the_results": {"notes": ["The remaining notes are on the crystal's structure and ground state.", "In r²SCAN+rVV10, a gap as narrow as this crystal's is often half the real one, or less."]}, "run_times": {"this_property": ["r²SCAN+rVV10 single point with band energies, 6 runs (10 atoms, 80 k-points): from 8 s (bands at 48 k-points) to 24 s (bands at 320 k-points) on 16 vCPUs (AMD EPYC), summing to 1.9 min.", "r²SCAN+rVV10 single point with band energies (10 atoms, 80 k-points, bands at 1 k-point): 10 s on 4 vCPUs (AMD EPYC).", "BoltzTraP2, band interpolation and Boltzmann transport (10 atoms, 3 bands, 691 irreducible k-points): 36 s on 4 vCPUs (AMD EPYC).", "Together these used 34 vCPU-minutes."]}}